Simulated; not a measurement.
{"formula": "Ag2PdO2", "space_group": "Immm", "property": "surface energy and band edges", "of": {"face": "(0 0 1)", "termination": "AgO, with Pd at 1.40 Å beneath it as cut"}, "method": {"name": "r²SCAN on a slab, with HSE06 for the band edges that are marked so", "program": "dft", "known_error": "In our tests on ten faces, ionisation energies were on average 0.4 eV off in HSE06 and 0.8 in r²SCAN, and up to 1.1 and 1.7 too low (MgO), and seven faces' affinities 0.3 and 0.4 eV off on average, and up to 0.9 and 1.2; the surface energy is untested."}, "notes": ["The cut breaks 29.2 Ag–O (2.64 Å) bonds per nm², for the two new faces together.", "The slab is bare and stoichiometric. A learned potential (PET-OMat) chose its cut and starting positions, from which r²SCAN relaxed it, with its middle held. A reconstruction may have been missed.", "The remaining notes are on the crystal's structure and ground state.", "r²SCAN puts Cu's and Ag's filled d levels too high, so such a compound's gap is typically 0.8 to 1.5 eV too narrow, and can close."], "values": {"surface_energy_J_per_m2": 0.46, "ionisation_energy_eV": 4.84, "electron_affinity_eV": 4.58, "ionisation_energy_hse06_eV": 5.45, "electron_affinity_hse06_eV": 4.33, "gap_at_face_eV": 0.26, "tensile_surface_stress_averaged_over_directions_N_per_m": 1.6, "outer_atoms_move_out_from_slab_middle_A": {"O": 0.01, "Ag": -0.03}}, "structure": {"cell": {"a": 3.01, "b": 4.554, "c": 9.938}, "sites": [["Ag", "4i", 0, 0, 0.3576], ["Pd", "2a", 0, 0, 0], ["O", "4j", 0.5, 0, 0.1392]], "relaxed_in": "r²SCAN", "starting_structure": "a measured one from the Crystallography Open Database", "slab": {"atoms": 25, "thickness_A": 24.8, "surface_cell": {"a": 3.01, "b": 4.55, "gamma": 90.0}}}, "ground_state": {"method": "r²SCAN", "program": "dft", "energy_above_hull_meV_per_atom": 33, "magnetic_order": "none"}, "run_times": {"this_property": ["The learned potential PET-OMat, first guess at the structure, which DFT may not use (5 atoms): 8 s on 4 vCPUs (Intel Xeon).", "The learned potential PET-OMat, screening and relaxations of candidate slabs, 3 runs (at most 128 atoms): from 87 s (1 face) to 4.2 min (14 faces) on 16 vCPUs (AMD EPYC), summing to 7.4 min.", "r²SCAN relaxation in a fixed cell, 6 runs (cell with vacuum): from 8 s (15 atoms, 40 k-points, 3 steps) to 1.8 min (30 atoms, 24 k-points, 12 steps) on 16 vCPUs (AMD EPYC), summing to 4.4 min.", "r²SCAN single point, 8 runs: from 12 s (5 atoms, 490 k-points) to 1.9 min (25 atoms, 70 k-points, cell with vacuum) on 4 vCPUs (AMD EPYC), summing to 5.2 min.", "r²SCAN single point, 4 runs (cell with vacuum): from 13 s (20 atoms, 50 k-points) to 33 s (40 atoms, 40 k-points) on 16 vCPUs (AMD EPYC), summing to 1.7 min.", "r²SCAN single point with band energies, 3 runs (cell with vacuum): from 23 s (25 atoms, 70 k-points, bands at 37 k-points) to 50 s (40 atoms, 40 k-points, bands at 31 k-points) on 16 vCPUs (AMD EPYC), summing to 1.9 min.", "r²SCAN single point with band energies, 2 runs (5 atoms, bands at 1 k-point): 7 s (243 k-points) and 9 s (384 k-points) on 4 vCPUs (AMD EPYC).", "HSE06 single point with band energies (5 atoms, 243 k-points, bands at 6 k-points): 17 s on 16 vCPUs (AMD EPYC).", "HSE06 single point, 3 runs (cell with vacuum): from 66 s (15 atoms, 24 k-points) to 7.9 min (30 atoms, 12 k-points) on 16 vCPUs (AMD EPYC), summing to 13 min.", "Together these used 7.9 vCPU-hours.", "These runs were for 3 cuts of its faces together."]}}